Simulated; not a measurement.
{"material": "amorphous Hf₆₆Si₃₄ oxide", "family": "amorphous high-κ oxides", "design": {"base": "Hf", "second": "Si", "second_percent": 34, "third": null, "third_percent": 0, "fourth": null, "fourth_percent": 0, "nitrogen": 0}, "nominal_atomic_percent": {"Hf": 22.0, "O": 66.67, "Si": 11.33}, "method": "One cell of this glass, which learned potentials quenched from the melt and DFT then relaxed. One cell's values scatter about the glass's. Springs kept the hot anions from pairing. So fast a quench leaves more disorder than a real glass has, and the composition may really crystallise or unmix. VASP then calculated the cells in r²SCAN+rVV10 at one k-point, without spin. A cell counts as relaxed if no force is over 0.15 eV/Å. A learned potential proposes how the ions follow a strain or a field, and directions in which it slides are pinned. That can leave one cell's modulus a fifth too high. The moduli are Voigt's averages, an upper bound. Neighbours are counted within 1.32 times the cation's usual distance to its three nearest anions, and their means are over the cations. The mean bond length averages each kind of bond's median. The formation energy is from the elements' crystals and molecules, whose runs had their own cutoff and k-meshes, with no correction. The electrons' responses are plain r²SCAN's. The spectrum is of independent electrons on a finer mesh, with the empty bands raised by HSE06's shift. Tauc's line is fitted where α is 30,000 to 200,000 per cm, and no gap is given where it ends well below the cells' lowest transitions. The index is at 633 nm, from ε∞ in a finite field, with that spectrum's dispersion.", "check_against_measurements": {"summary": "Against measurements on dense films and bulk glasses of oxides and oxynitrides, this method's mean error, and its root-mean-square error in a change, were: density 1% low and 5% (45 cases); Young's modulus 18% low and 21% (29 cases); index 1% high and 3% (34 cases); dielectric constant κ 3% low and 37% (76 cases); Tauc gap 13% low and 23% (31 cases, and 1 with no value). Over amorphous materials of all sorts, they were 1% high and 2% for 50 bond lengths, and 1% high and 13% for 53 coordination numbers. No formation energy or thermal conductivity was compared.", "properties": {"density": {"bar": "met", "least_change_taken_as_resolved": "12%"}, "Young's modulus": {"bar": "missed, with an error in a change of 21% (23% among films), against a bar of 11% and 64% for predicting no change", "least_change_taken_as_resolved": "26%"}, "refractive index": {"bar": "missed, with an error in a change of 4.1% among films, against a bar of 3.5% and 19% for predicting no change", "least_change_taken_as_resolved": "7%"}, "dielectric constant κ": {"bar": "missed, with an error in a change of 37% (45% among films), against a bar of 15% and 90% for predicting no change", "least_change_taken_as_resolved": "57%"}, "Tauc gap": {"bar": "missed, with an error in a change of 23%, against a bar of 9% and 39% for predicting no change", "least_change_taken_as_resolved": "26%"}, "mean bond length": {"bar": "missed, with an error in a change of 2.7% among films, against a bar of 2% and 22% for predicting no change", "least_change_taken_as_resolved": "4%"}, "mean coordination number": {"bar": "missed, with an error in a change of 13% (15% among films), against a bar of 10% and 69% for predicting no change", "least_change_taken_as_resolved": "17%"}}}, "atoms_in_the_cell": {"Hf": 22, "O": 68, "Si": 12}, "density_g_per_cm3": 6.828, "mean_coordination": 5.5, "mean_bond_length_angstrom": 1.985, "formation_energy_ev_per_atom": -3.41, "static_dielectric_constant": 11.883, "refractive_index": 1.879, "tauc_gap_ev": 5.631, "electronic_dielectric_constant": 3.448, "hse06_gap_between_levels_at_gamma_ev": 5.73, "failures": ["It gave no elastic constants. They came out unstable, which this method's noise can cause."], "structure_from_the_learned_potential": {"cubic_cell_side_angstrom": 10.965, "positions_angstrom": {"Hf": [[1.837, 1.694, 5.358], [5.409, 2.72, 6.813], [10.249, 4.736, 10.403], [1.625, 0.82, 1.83], [10.803, 2.24, 7.692], [3.664, 4.437, 4.302], [8.067, 0.035, 2.605], [7.965, 8.794, 7.89], [3.14, 5.569, 0.333], [6.369, 6.343, 5.984], [2.13, 2.814, 10.009], [2.689, 9.872, 4.041], [2.776, 7.032, 6.716], [8.532, 5.468, 3.401], [4.771, 9.658, 6.361], [4.973, 1.216, 1.152], [5.391, 7.922, 3.444], [0.96, 4.29, 2.492], [8.268, 3.079, 5.614], [5.826, 8.882, 10.629], [6.907, 3.351, 9.672], [5.0, 1.123, 4.331]], "O": [[3.198, 0.238, 5.508], [9.269, 9.622, 1.809], [7.994, 5.021, 5.36], [6.517, 8.68, 6.568], [4.988, 5.781, 3.287], [7.968, 1.611, 9.609], [4.232, 10.071, 8.218], [4.934, 4.988, 0.84], [4.722, 7.441, 5.316], [0.511, 0.464, 0.254], [10.815, 5.326, 3.893], [9.02, 7.038, 2.335], [8.87, 0.37, 4.435], [7.11, 9.05, 2.882], [2.698, 1.079, 9.251], [0.123, 0.754, 6.013], [1.961, 5.45, 5.617], [2.918, 2.061, 0.803], [7.05, 6.889, 4.19], [8.33, 4.367, 10.445], [0.217, 2.332, 2.287], [1.289, 4.382, 0.472], [4.83, 9.829, 4.223], [9.025, 3.236, 3.697], [8.76, 1.622, 1.581], [0.626, 9.189, 9.824], [6.501, 2.471, 5.038], [6.505, 7.654, 9.082], [6.97, 10.82, 0.568], [5.054, 4.727, 5.924], [1.228, 0.284, 3.776], [1.704, 2.523, 7.175], [3.857, 2.61, 5.343], [6.967, 10.08, 9.164], [5.845, 2.626, 0.24], [0.164, 3.086, 9.539], [5.858, 4.997, 8.989], [10.58, 3.718, 6.002], [9.864, 4.302, 1.606], [10.562, 6.37, 6.214], [6.207, 0.875, 2.76], [9.255, 10.281, 10.109], [4.661, 8.64, 1.436], [1.581, 7.244, 8.261], [8.984, 1.575, 6.783], [0.007, 6.589, 10.363], [4.478, 7.087, 10.286], [4.609, 10.838, 10.591], [2.701, 5.172, 2.481], [5.589, 0.545, 6.217], [7.171, 3.334, 7.449], [8.056, 6.767, 7.197], [9.931, 7.742, 8.351], [2.319, 7.361, 0.709], [3.109, 4.429, 9.626], [7.353, 8.057, 0.551], [3.592, 0.724, 2.837], [7.146, 4.627, 2.316], [9.109, 9.901, 6.71], [3.143, 7.98, 3.24], [5.063, 1.77, 8.58], [4.517, 6.786, 7.659], [9.86, 5.028, 8.367], [10.951, 0.542, 8.641], [1.87, 3.284, 4.037], [2.659, 8.797, 5.881], [4.816, 3.3, 2.963], [2.201, 9.785, 1.833]], "Si": [[9.585, 2.786, 2.236], [5.555, 4.609, 2.252], [9.591, 6.327, 7.51], [4.158, 0.471, 9.091], [8.265, 8.361, 1.861], [9.526, 0.26, 5.911], [10.853, 10.632, 9.968], [3.022, 8.402, 1.652], [7.841, 0.134, 10.155], [0.389, 7.707, 9.279], [5.336, 6.491, 9.048], [0.297, 5.104, 5.462]]}}, "structure_relaxed_by_dft": {"cubic_cell_side_angstrom": 10.918, "positions_angstrom": {"Hf": [[1.787, 1.687, 5.361], [5.296, 2.698, 6.798], [10.198, 4.762, 10.329], [1.55, 0.789, 1.877], [10.688, 2.333, 7.673], [3.626, 4.363, 4.215], [7.972, 0.091, 2.558], [7.957, 8.742, 7.855], [3.13, 5.588, 0.252], [6.316, 6.267, 6.015], [2.071, 2.805, 9.914], [2.589, 9.762, 4.118], [2.907, 6.857, 6.637], [8.485, 5.471, 3.44], [4.692, 9.569, 6.468], [4.774, 1.507, 1.278], [5.366, 7.884, 3.465], [0.964, 4.241, 2.392], [8.153, 2.952, 5.505], [5.906, 8.927, 10.688], [6.89, 3.309, 9.579], [4.935, 0.993, 4.366]], "O": [[3.098, 0.18, 5.58], [9.277, 9.64, 1.922], [7.879, 4.916, 5.356], [6.465, 8.609, 6.566], [4.975, 5.727, 3.276], [8.049, 1.614, 9.589], [4.32, 10.004, 8.367], [4.929, 5.042, 0.775], [4.651, 7.326, 5.297], [0.541, 0.381, 0.233], [10.791, 5.265, 3.792], [9.081, 7.068, 2.476], [8.686, 0.608, 4.458], [7.094, 9.054, 2.962], [2.75, 1.064, 9.278], [0.055, 0.806, 5.976], [1.966, 5.359, 5.511], [2.776, 2.145, 0.856], [7.012, 6.854, 4.221], [8.284, 4.4, 10.315], [0.134, 2.299, 2.235], [1.274, 4.424, 0.382], [4.742, 9.746, 4.294], [8.93, 3.285, 3.623], [8.613, 1.683, 1.526], [0.775, 9.154, 9.591], [6.354, 2.421, 4.985], [6.597, 7.654, 9.159], [7.15, 10.634, 0.537], [4.881, 4.714, 5.938], [1.144, 0.233, 3.812], [1.685, 2.542, 7.208], [3.805, 2.546, 5.274], [6.977, 10.083, 9.078], [5.858, 2.678, 0.242], [0.094, 3.06, 9.545], [5.878, 5.008, 8.923], [10.567, 3.637, 5.878], [9.825, 4.314, 1.526], [10.47, 6.295, 6.063], [6.067, 0.801, 2.706], [9.313, 10.146, 9.924], [4.664, 8.579, 1.483], [1.651, 7.06, 8.164], [8.882, 1.586, 6.829], [10.917, 6.615, 10.26], [4.464, 7.097, 10.241], [4.683, 0.013, 10.723], [2.711, 5.12, 2.403], [5.488, 0.513, 6.286], [7.073, 3.297, 7.361], [8.019, 6.7, 7.179], [9.962, 7.691, 8.194], [2.295, 7.354, 0.702], [3.117, 4.382, 9.521], [7.353, 7.977, 0.691], [3.461, 0.79, 2.93], [7.144, 4.687, 2.254], [9.037, 9.85, 6.594], [3.112, 7.908, 3.263], [5.107, 1.789, 8.619], [4.644, 6.863, 7.647], [9.899, 4.942, 8.235], [0.057, 0.613, 8.566], [1.853, 3.21, 3.934], [2.652, 8.677, 5.95], [4.798, 3.271, 2.792], [2.211, 9.746, 1.896]], "Si": [[9.482, 2.824, 2.163], [5.555, 4.632, 2.171], [9.568, 6.262, 7.408], [4.231, 0.486, 9.189], [8.288, 8.356, 1.974], [9.421, 0.311, 5.895], [10.91, 10.563, 9.828], [3.013, 8.36, 1.677], [7.928, 0.107, 10.065], [0.469, 7.653, 9.127], [5.408, 6.517, 9.067], [0.308, 5.037, 5.354]]}}, "run_times": ["melt and quench on the learned potential PET-MAD-S 1.6 (with VASP's single points, to correct its pressure), 6 runs (99 to 102 atoms): 6,690 to 8,865 s each on 4 vCPUs (AMD EPYC).", "r²SCAN+rVV10 relaxation in VASP, 6 runs (99 to 102 atoms): 327 to 824 s each on 16 vCPUs (AMD EPYC, Intel Xeon).", "r²SCAN response to a field in VASP, 4 runs (99 to 102 atoms): 761 to 1,850 s each on 16 vCPUs (AMD EPYC, Intel Xeon).", "r²SCAN+rVV10 force constants in VASP, 4 runs (99 to 102 atoms): 438 to 1,171 s each on 16 vCPUs (AMD EPYC, Intel Xeon).", "r²SCAN+rVV10 elastic constants in VASP, 5 runs (99 to 102 atoms): 766 to 1,408 s each on 16 vCPUs (AMD EPYC, Intel Xeon).", "HSE06 levels in VASP, 4 runs (99 to 102 atoms): 138 to 237 s each on 16 vCPUs (AMD EPYC, Intel Xeon).", "r²SCAN optical spectrum in VASP, 4 runs (99 to 102 atoms): 453 to 744 s each on 16 vCPUs (AMD EPYC, Intel Xeon).", "r²SCAN+rVV10 elastic constants in VASP, with no result: 1,277 s on 16 vCPUs (AMD EPYC)."]}